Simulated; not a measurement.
{"formula": "Zr3Ni8Ga", "space_group": "R3m", "property": "plasma frequency and Fermi velocity", "method": {"name": "r²SCAN", "program": "The DFT code and BoltzTraP2 26.3.1", "known_error": "In our tests on 28 metals, its plasma frequencies missed the measured ones by 13% in the median and were mostly too high, most of all in the magnets Fe and FeSn, at 1.7 and 2.6 times the measured."}, "notes": ["BoltzTraP2 interpolated the bands from 396 irreducible k-points. The sums over the Fermi surface are at 300 K, without spin–orbit coupling. The plasma frequency is Drude's, unscreened. All electrons are taken to have one mean free path λ, which isn't calculated. Correlations that make electrons heavier are left out.", "These are the figures of the magnetic order that is given, and can change much with that order."], "caution": "The crystal's structure or ground state is in some doubt; see the notes after the results.", "structure": {"cell": {"a": 4.83, "c": 23.675}, "sites": [["Zr", "3a", 0, 0, 0], ["Zr", "3a", 0, 0, 0.1278], ["Zr", "3a", 0, 0, 0.5161], ["Ni", "3a", 0, 0, 0.3181], ["Ni", "3a", 0, 0, 0.819], ["Ni", "9b", 0.1657, 0.8343, 0.4028], ["Ni", "9b", 0.1686, 0.8314, 0.9019], ["Ga", "3a", 0, 0, 0.6409]], "relaxed_in": "r²SCAN", "starting_structure": "a calculated one from the Alexandria database"}, "values": {"plasma_frequency_eV": 2.53, "rms_fermi_velocity_1e5_m_per_s": 2.25, "resistivity_times_mean_free_path_1e-16_ohm_m2": 18.2, "lowest_plasma_frequency_eV": 2.52, "highest_plasma_frequency_eV": 2.55, "resistivity_times_mean_free_path_along_best_axis_1e-16_ohm_m2": 18.1, "resistivity_times_mean_free_path_along_worst_axis_1e-16_ohm_m2": 18.4, "spin_polarisation_of_current_percent": 23}, "ground_state": {"method": "r²SCAN", "program": "dft", "energy_above_hull_meV_per_atom": 65, "magnetic_order": "ferromagnetic", "kind_of_order_is_decided_in_this_method": false}, "notes_on_the_results": {"notes": ["The plasma frequency is 2.52 eV in the ab plane and 2.55 along c, with a root mean square of 2.53.", "The resistivity times λ is 18.1 × 10⁻¹⁶ Ω m² in the ab plane and 18.4 along c, with a harmonic mean of 18.2.", "The mean plasma frequency is 1.99 eV for the majority spin and 1.57 eV for the minority spin, which add in squares. In these sums the two spins have 0.34 and 0.30 states per eV and atom, with root-mean-square velocities of 2.43 and 2.03 × 10⁵ m/s. With one relaxation time, the current's spin polarisation is 23%, in favour of the majority spin.", "The remaining notes are on the crystal's structure and ground state.", "The magnetic order is undecided, since the lowest states are too close to rank with confidence. DFT often gives a metal weak moments that the real one lacks, so this one's may not be real."]}, "run_times": {"this_property": ["r²SCAN single point with band energies, 5 runs (12 atoms, 500 k-points, spin-polarised): from 23 s (bands at 58 k-points) to 57 s (bands at 320 k-points) on 16 vCPUs (AMD EPYC), summing to 3.2 min.", "BoltzTraP2, band interpolation and Boltzmann transport, 3 runs (12 atoms): from 7 s (20 bands, 396 irreducible k-points) to 14 s (18 bands, 144 irreducible k-points) on 4 vCPUs (AMD EPYC), summing to 35 s.", "Together these used 53 vCPU-minutes."]}}